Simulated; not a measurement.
{"formula": "Hf5RhSb2", "space_group": "I4/mcm", "property": "plasma frequency and Fermi velocity", "method": {"name": "r²SCAN", "program": "The DFT code and BoltzTraP2 26.3.1", "known_error": "In our tests on 28 metals, its plasma frequencies missed the measured ones by 13% in the median and were mostly too high, most of all in the magnets Fe and FeSn, at 1.7 and 2.6 times the measured."}, "notes": ["BoltzTraP2 interpolated the bands from 430 irreducible k-points. The sums over the Fermi surface are at 300 K, without spin–orbit coupling. The plasma frequency is Drude's, unscreened. All electrons are taken to have one mean free path λ, which isn't calculated. Correlations that make electrons heavier are left out.", "These are the figures of the magnetic order that is given, and can change much with that order."], "caution": "The crystal's structure or ground state is in some doubt; see the notes after the results.", "values": {"plasma_frequency_eV": 2.35, "rms_fermi_velocity_1e5_m_per_s": 2.2, "resistivity_times_mean_free_path_1e-16_ohm_m2": 21.7, "lowest_plasma_frequency_eV": 2.24, "highest_plasma_frequency_eV": 2.57, "resistivity_times_mean_free_path_along_best_axis_1e-16_ohm_m2": 19.3, "resistivity_times_mean_free_path_along_worst_axis_1e-16_ohm_m2": 23.2, "spin_polarisation_of_current_percent": -11}, "structure": {"cell": {"a": 10.934, "c": 5.564}, "sites": [["Hf", "4b", 0, 0.5, 0.25], ["Hf", "16k", 0.0733, 0.2091, 0], ["Rh", "4a", 0, 0, 0.25], ["Sb", "8h", 0.164, 0.664, 0]], "relaxed_in": "r²SCAN", "starting_structure": "a calculated one, made by putting other elements into a structure from the Materials Project or the Crystallography Open Database and relaxing it with the learned potential PET-OMat"}, "ground_state": {"method": "r²SCAN", "program": "dft", "energy_above_hull_meV_per_atom": 58, "magnetic_order": "ferromagnetic", "kind_of_order_is_decided_in_this_method": false}, "notes_on_the_results": {"notes": ["The plasma frequency is 2.24 eV in the ab plane and 2.57 along c, with a root mean square of 2.35.", "The resistivity times λ is 23.2 × 10⁻¹⁶ Ω m² in the ab plane and 19.3 along c, with a harmonic mean of 21.7.", "The mean plasma frequency is 1.57 eV for the majority spin and 1.75 eV for the minority spin, which add in squares. In these sums the two spins have 0.49 and 0.43 states per eV and atom, with root-mean-square velocities of 2.01 and 2.40 × 10⁵ m/s. With one relaxation time, the current's spin polarisation is 11%, in favour of the minority spin.", "The remaining notes are on the crystal's structure and ground state.", "The magnetic order is undecided, since the lowest states are too close to rank with confidence. DFT often gives a metal weak moments that the real one lacks, so this one's may not be real."]}, "run_times": {"this_property": ["r²SCAN single point with band energies, 7 runs (16 atoms, 320 k-points, spin-polarised): from 64 s (bands at 78 k-points) to 4.8 min (bands at 320 k-points) on 16 vCPUs (Intel Xeon), summing to 20 min.", "BoltzTraP2, band interpolation and Boltzmann transport, 4 runs (16 atoms, 18 bands): from 4 s (42 irreducible k-points) to 5 s (430 irreducible k-points) on 4 vCPUs (AMD EPYC), summing to 17 s.", "Together these used 5.4 vCPU-hours."]}}